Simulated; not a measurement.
{"formula": "C12H14F3NO4SSn", "space_group": "P-1", "property": "electric field gradients and quadrupole couplings", "method": {"name": "r²SCAN+rVV10", "program": "dft", "known_error": "In our tests on 74 crystals, 83 quadrupole couplings of various elements lay typically 10% from the measured ones, and within 25% four times in five, though small ones can be far off."}, "notes": ["The gradients are for atoms at rest. Vzz is the tensor's principal value of largest size. A coupling is the size of eQVzz/h, for the isotope's tabulated quadrupole moment Q (Stone, IAEA, INDC(NDS)-0833, 2021). A site's number counts its element's sites in the structure's order.", "Spin–orbit coupling is left out, which can move the gradients at and beside Sn. In our tests it moved some heavy elements' by next to nothing, and Bi's in Bi₂Se₃ by over half.", "Our tests had no ²H, and no ¹⁴N in a molecule. Where water or a CH₃, NH₃ or NH₄ group turns, a measured coupling is an average, and can be far smaller.", "The remaining notes are on the crystal's structure and ground state.", "In a crystal of molecules, the gap in r²SCAN+rVV10 was typically 35 to 45% narrower than by G₀W₀ in our tests."], "caution": "Some of these results are doubtful; see the notes after them.", "structure": {"cell": {"a": 6.033, "b": 9.716, "c": 13.446, "alpha": 78.25, "beta": 78.42, "gamma": 72.93}, "sites": [["N", "2i", 0.1078, 0.2756, 0.3027], ["H", "2i", 0.0397, 0.5875, 0.9366], ["H", "2i", 0.031, 0.2422, 0.0213], ["H", "2i", 0.1058, 0.7402, 0.8516], ["H", "2i", 0.1154, 0.4693, 0.7811], ["H", "2i", 0.2069, 0.4459, 0.1919], ["H", "2i", 0.1834, 0.4212, 0.4907], ["H", "2i", 0.1865, 0.6278, 0.3625], ["H", "2i", 0.3199, 0.1376, 0.1429], ["H", "2i", 0.3926, 0.4173, 0.0042], ["H", "2i", 0.4351, 0.2977, 0.2316], ["H", "2i", 0.3825, 0.7296, 0.9478], ["H", "2i", 0.4537, 0.2453, 0.9654], ["H", "2i", 0.4869, 0.3271, 0.7541], ["H", "2i", 0.4906, 0.2267, 0.5319], ["Sn", "2i", 0.2597, 0.0721, 0.4001], ["C", "2i", 0.0229, 0.2948, 0.0867], ["C", "2i", 0.0219, 0.1316, 0.8352], ["C", "2i", 0.1155, 0.6564, 0.6693], ["C", "2i", 0.2281, 0.517, 0.7192], ["C", "2i", 0.232, 0.7361, 0.5795], ["C", "2i", 0.2576, 0.3272, 0.2123], ["C", "2i", 0.2639, 0.256, 0.1193], ["C", "2i", 0.3488, 0.4234, 0.441], ["C", "2i", 0.3501, 0.5435, 0.3663], ["C", "2i", 0.443, 0.2997, 0.0304], ["C", "2i", 0.4549, 0.4311, 0.7035], ["C", "2i", 0.4658, 0.6966, 0.5347], ["O", "2i", 0.1008, 0.8584, 0.5373], ["O", "2i", 0.1545, 0.9437, 0.2988], ["O", "2i", 0.1637, 0.175, 0.6369], ["O", "2i", 0.2483, 0.9238, 0.7293], ["S", "2i", 0.0815, 0.0639, 0.7113], ["F", "2i", 0.0865, 0.9513, 0.0918], ["F", "2i", 0.1129, 0.731, 0.1715], ["F", "2i", 0.2249, 0.1289, 0.8623]], "relaxed_in": "r²SCAN+rVV10", "starting_structure": "a measured one from the Crystallography Open Database"}, "values": {"sites": {"N": {"Vzz_1e21_V_per_m2": 4.89, "asymmetry": 0.16, "Vzz_axis": "at 29° to its shortest bond (to C)", "isotope": "14N", "quadrupole_coupling_size_MHz": 2.41, "highest_NQR_line_MHz": 1.91}, "H1": {"Vzz_1e21_V_per_m2": 2.8, "asymmetry": 0.02, "isotope": "2H", "quadrupole_coupling_size_MHz": 0.193, "highest_NQR_line_MHz": 0.146}, "H2": {"Vzz_1e21_V_per_m2": 2.86, "asymmetry": 0.03, "isotope": "2H", "quadrupole_coupling_size_MHz": 0.198, "highest_NQR_line_MHz": 0.15}, "H3": {"Vzz_1e21_V_per_m2": 2.77, "asymmetry": 0.03, "isotope": "2H", "quadrupole_coupling_size_MHz": 0.191, "highest_NQR_line_MHz": 0.145}, "H4": {"Vzz_1e21_V_per_m2": 2.87, "asymmetry": 0.1, "isotope": "2H", "quadrupole_coupling_size_MHz": 0.198, "highest_NQR_line_MHz": 0.154}, "H5": {"Vzz_1e21_V_per_m2": 2.7, "asymmetry": 0.06, "isotope": "2H", "quadrupole_coupling_size_MHz": 0.187, "highest_NQR_line_MHz": 0.143}, "H6": {"Vzz_1e21_V_per_m2": 2.82, "asymmetry": 0.06, "isotope": "2H", "quadrupole_coupling_size_MHz": 0.195, "highest_NQR_line_MHz": 0.149}, "H7": {"Vzz_1e21_V_per_m2": 2.78, "asymmetry": 0.09, "isotope": "2H", "quadrupole_coupling_size_MHz": 0.192, "highest_NQR_line_MHz": 0.148}, "H8": {"Vzz_1e21_V_per_m2": 2.66, "asymmetry": 0.02, "isotope": "2H", "quadrupole_coupling_size_MHz": 0.184, "highest_NQR_line_MHz": 0.139}, "H9": {"Vzz_1e21_V_per_m2": 2.78, "asymmetry": 0.03, "isotope": "2H", "quadrupole_coupling_size_MHz": 0.192, "highest_NQR_line_MHz": 0.145}, "H10": {"Vzz_1e21_V_per_m2": 2.64, "asymmetry": 0.07, "isotope": "2H", "quadrupole_coupling_size_MHz": 0.183, "highest_NQR_line_MHz": 0.14}, "H11": {"Vzz_1e21_V_per_m2": 2.82, "asymmetry": 0.02, "isotope": "2H", "quadrupole_coupling_size_MHz": 0.195, "highest_NQR_line_MHz": 0.147}, "H12": {"Vzz_1e21_V_per_m2": 2.83, "asymmetry": 0.02, "isotope": "2H", "quadrupole_coupling_size_MHz": 0.195, "highest_NQR_line_MHz": 0.148}, "H13": {"Vzz_1e21_V_per_m2": 2.81, "asymmetry": 0.07, "isotope": "2H", "quadrupole_coupling_size_MHz": 0.194, "highest_NQR_line_MHz": 0.149}, "H14": {"Vzz_1e21_V_per_m2": 2.77, "asymmetry": 0.08, "isotope": "2H", "quadrupole_coupling_size_MHz": 0.191, "highest_NQR_line_MHz": 0.147}, "Sn": {"Vzz_1e21_V_per_m2": -35.7, "asymmetry": 0.32}, "C1": {"Vzz_1e21_V_per_m2": 0.53, "asymmetry": 0.86}, "C2": {"Vzz_1e21_V_per_m2": -3.75, "asymmetry": 0.04}, "C3": {"Vzz_1e21_V_per_m2": 2.77, "asymmetry": 0.46}, "C4": {"Vzz_1e21_V_per_m2": 2.5, "asymmetry": 0.37}, "C5": {"Vzz_1e21_V_per_m2": -3.2, "asymmetry": 0.67}, "C6": {"Vzz_1e21_V_per_m2": 2.73, "asymmetry": 0.26}, "C7": {"Vzz_1e21_V_per_m2": 0.58, "asymmetry": 0.96}, "C8": {"Vzz_1e21_V_per_m2": 3.54, "asymmetry": 0.17}, "C9": {"Vzz_1e21_V_per_m2": 2.9, "asymmetry": 0.14}, "C10": {"Vzz_1e21_V_per_m2": 0.49, "asymmetry": 0.43}, "C11": {"Vzz_1e21_V_per_m2": 3.62, "asymmetry": 0.05}, "C12": {"Vzz_1e21_V_per_m2": 2.54, "asymmetry": 0.27}, "O1": {"Vzz_1e21_V_per_m2": 11.9, "asymmetry": 0.47, "isotope": "17O", "quadrupole_coupling_size_MHz": 7.36, "highest_NQR_line_MHz": 2.12}, "O2": {"Vzz_1e21_V_per_m2": 13.2, "asymmetry": 0.45, "isotope": "17O", "quadrupole_coupling_size_MHz": 8.17, "highest_NQR_line_MHz": 2.36}, "O3": {"Vzz_1e21_V_per_m2": 11.6, "asymmetry": 0.32, "isotope": "17O", "quadrupole_coupling_size_MHz": 7.16, "highest_NQR_line_MHz": 2.11}, "O4": {"Vzz_1e21_V_per_m2": 11.7, "asymmetry": 0.25, "isotope": "17O", "quadrupole_coupling_size_MHz": 7.22, "highest_NQR_line_MHz": 2.14}, "S": {"Vzz_1e21_V_per_m2": -2.56, "asymmetry": 0.58, "isotope": "33S", "quadrupole_coupling_size_MHz": 4.3, "highest_NQR_line_MHz": 2.27}, "F1": {"Vzz_1e21_V_per_m2": 27.5, "asymmetry": 0.01}, "F2": {"Vzz_1e21_V_per_m2": 27.2, "asymmetry": 0.02}, "F3": {"Vzz_1e21_V_per_m2": 27.4, "asymmetry": 0.01}}}, "ground_state": {"method": "r²SCAN+rVV10", "program": "dft", "energy_above_hull_meV_per_atom": 294, "magnetic_order": "none"}, "notes_on_the_results": {"notes": ["By Löwdin's projections, N's p orbital along the axis of Vzz holds 1.15 electrons, and the two across it 1.43 each on average. These counts move charge from anions to cations, so they compare only between sites with like neighbours, and to about 0.03 electron. In our tests such counts followed large changes of a gradient, but not always those of about 10%.", "Where the asymmetry is near 1, Vzz's sign and axis say little.", "The remaining notes are on the crystal's structure and ground state.", "The crystal's relaxation moved far from the starting structure."]}, "run_times": {"this_property": ["r²SCAN+rVV10 single point with electric field gradients (72 atoms, 64 k-points): 55 s on 16 vCPUs (Intel Xeon).", "r²SCAN+rVV10 single point (72 atoms, 64 k-points): 64 s on 16 vCPUs (Intel Xeon).", "Together these used 32 vCPU-minutes."]}}